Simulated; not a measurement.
{"property": "hyperfine couplings of a paramagnetic defect, as ESR and ENDOR would see them", "host": "zircon, ZrSiO₄", "formula": "ZrSiO4", "defect": "P on a site of Si", "symbol": "P_Si", "charge": -2, "spin_S": "1/2", "method": "Every coupling is calculated by DFT, and not measured, in the plane-wave PAW program VASP 6.6.1 (a patched build), with the tensors as in Szász, Hornos, Marsman and Gali (Phys. Rev. B 88, 075202). Each is under its method's name: the screened hybrid HSE06; DD-PBE0, an unscreened hybrid with a share of 1/ε∞ = 0.257 of exact exchange (with ε∞ from r²SCAN in our DFT code); the meta-GGA r²SCAN; or the GGA PBEsol. With less exact exchange a trapped carrier tends to spread further. The cell has 180 sites, on r²SCAN's lattice from our DFT code, with the Γ point alone, a cutoff of 400 eV and the PAW files O, P_GW, Si_GW and Zr_sv_GW. The starting structure and the spin came from an earlier search over sites, shapes and spins, in r²SCAN and HSE06 in our DFT code. HSE06 relaxed it at that spin, aiming at forces under 0.05 eV/Å. Each method was then made self-consistent at that one structure and spin, from HSE06's orbitals. The contact term includes VASP's perturbative term for the core's polarisation at O, which VASP finds with a GGA's potential in every method. It leaves out the frozen core's polarisation at P, Si and Zr. The calculation is scalar-relativistic, with no spin–orbit coupling, and so has no g shift and no orbital term. It has no vibrations either. Nuclear spins, moments and abundances are from EasySpin's table, after Stone (IAEA INDC(NDS)-0658 and 0650).", "lab_check": "For nuclei other than transition-metal guests' own, the method passed its check against 73 measured couplings of 45 centres: HSE06's median error in a coupling's size was 7%, with 65 within 30%. DD-PBE0's was 7%, r²SCAN's 10% and PBEsol's 19%. HSE06's median error in 16 measured quadrupole couplings' sizes was 8%, and 58 of 71 centres had the point group of their source's model. Signs weren't checked, and many of the measured values were read from abstracts or from others' tables. Another 8 measured centres have no finished calculation.", "known_error": "In tests in HSE06 on a few centres, the largest coupling of the atom with the most spin changed by up to 7% in a cell twice as large (5 centres, in SiC, AlN, Si₃N₄ and HfO₂), by up to 3% with a higher cutoff and finer grids (9 centres), and by under 1% when relaxed further (10). In the first two of those tests, weaker couplings changed by up to 11% and 6%. All of those were at the Γ point. For five more centres in smaller cells of InGaZnO₄, In₂O₃ and ZnO, three of them at a mean-value point, the higher cutoff and finer grids changed none by over 4%. In narrower gaps the spin reaches further, and the errors are larger: for Se⁺ in Si, in PBEsol, 512 sites on a mesh changed the nearest Si's coupling by about 20%, and a weaker one by over a factor of two. Each PAW file was tested on a few small radicals or free ions, against all-electron X2C in PySCF in the same functional, with the coupling's operator by our own code. Each isotope below has VASP's error in a for the worst test with s-like spin, and for the worst with pure p or d spin, whose a comes from polarisation alone, where there was such a test. Those errors are percentages of the all-electron HSE06 value, and a positive one lies on the side away from zero. With p or d spin, much of r²SCAN's and PBEsol's difference from HSE06 in a is this error in the core's treatment, so b and the atoms' spins compare the functionals more fairly. The field gradients weren't tested in that way. Quadrupole couplings of B, Zn, Ga, Ge and In may be somewhat off. Searching 61 defects again, with three times the random moves, found a lower state at 7 of their 183 stable charges (4%).", "definitions": "Couplings are for H = S·A·I, with the state's whole spin S, and include the sign of the isotope's magnetic moment. The isotropic part a is the contact term. The axial part b is half of the dipolar principal value of largest size, so an axial tensor has a + 2b along its axis and a − b across it. At g = 2, 28.0 MHz splits a line by 1 mT. Vzz is the electric field gradient's principal value of largest size, and η is |Vxx − Vyy|/|Vzz|. In the methods other than HSE06, b and Vzz are from the principal values whose axes lie nearest to HSE06's. An atom's spin is the net spin, in electrons, of all the space that is nearer to it than to any other atom, so a vacancy's is shared among its neighbours. The parts by angular momentum are those within its PAW sphere, which misses much of a diffuse orbital and can take in some of a neighbour's. Places are in Å from the defect's middle. They and the axes are in the Cartesian frame of the primitive cell below. A small v is a vacancy.", "notes": ["In the search this charge was never the lowest, at any Fermi level in the gap, so it would be seen only out of equilibrium, as after light or irradiation.", "Another state, with S = 3/2, was relaxed too, and in HSE06 lies 0.45 eV above this one.", "A small a of Zr is rough, and wasn't used in finding the point group. The couplings were calculated with VASP's fine grid doubled. "], "structure_in_HSE06": {"in_words": "One P lies 0.95 Å from a 4-fold site of Si, with 3 O at 1.65 to 1.83 Å and 1 Si at 2.45 Å.", "atoms_as_element_x_y_z_spin": ["P 0.00 0.00 0.00 0.49", "O 1.27 -0.73 0.77 0.03", "O 0.53 0.43 -1.52 0.10", "O -1.11 -0.98 1.07 0.12", "Si 0.09 2.19 1.11 0.04", "O 0.14 -2.15 -1.57 0.03", "O 0.11 1.19 2.44 0.01", "O -1.14 2.61 0.07 0.00", "O 1.38 2.51 0.10 0.02", "Zr 0.08 -0.93 2.78 0.01"]}, "spin_on_all_atoms_by_element": {"HSE06": {"O": 0.37, "P": 0.49, "Si": 0.04, "Zr": 0.1}, "DD-PBE0": {"O": 0.37, "P": 0.49, "Si": 0.04, "Zr": 0.09}, "r²SCAN": {"O": 0.36, "P": 0.48, "Si": 0.04, "Zr": 0.12}, "PBEsol": {"O": 0.37, "P": 0.42, "Si": 0.04, "Zr": 0.17}}, "isotopes": {"³¹P": {"I": "1/2", "γ/2π_MHz/T": 17.251, "natural_abundance_percent": 100.0, "tests_on_radicals": {"with s-like spin": {"all_electron_a_in_HSE06_MHz": 1159, "VASP's_error_percent": {"HSE06": 2, "r²SCAN": -4, "PBEsol": 3}}, "with pure p spin": {"all_electron_a_in_HSE06_MHz": 131, "VASP's_error_percent": {"HSE06": 14, "r²SCAN": -21, "PBEsol": 31}}, "VASP's_error_in_b_in_HSE06_percent": -1}}, "¹⁷O": {"I": "5/2", "γ/2π_MHz/T": -5.774, "Q_barn": -0.0256, "natural_abundance_percent": 0.038, "tests_on_radicals": {"with s-like spin": {"all_electron_a_in_HSE06_MHz": -275, "VASP's_error_percent": {"HSE06": 3, "r²SCAN": 15, "PBEsol": 6}}, "with pure p spin": {"all_electron_a_in_HSE06_MHz": -58.8, "VASP's_error_percent": {"HSE06": 5, "r²SCAN": 69, "PBEsol": 19}}, "VASP's_error_in_b_in_HSE06_percent": 2}}, "²⁹Si": {"I": "1/2", "γ/2π_MHz/T": -8.465, "natural_abundance_percent": 4.6832, "tests_on_radicals": {"with s-like spin": {"all_electron_a_in_HSE06_MHz": -416, "VASP's_error_percent": {"HSE06": 1, "r²SCAN": -5, "PBEsol": 2}}, "with pure p spin": {"all_electron_a_in_HSE06_MHz": -145, "VASP's_error_percent": {"HSE06": 3, "r²SCAN": -15, "PBEsol": 8}}, "VASP's_error_in_b_in_HSE06_percent": -1}}, "⁹¹Zr": {"I": "5/2", "γ/2π_MHz/T": -3.975, "Q_barn": -0.176, "natural_abundance_percent": 11.22, "tests_on_radicals": {"with pure d spin": {"all_electron_a_in_HSE06_MHz": 241, "VASP's_error_percent": {"HSE06": 16, "r²SCAN": 58}}, "with s-like spin": {"all_electron_a_in_HSE06_MHz": -255, "VASP's_error_percent": {"HSE06": -12, "r²SCAN": -9, "PBEsol": -10}}, "VASP's_error_in_b_in_HSE06_percent": 0}}}, "about_the_shells": "No symmetry was imposed on the runs. The approximate point group has those of the crystal's operations that keep the nearby atoms within 0.07 Å (0.2 Å in a flexible network, if its bonds match), and the main spins and their couplings within 15%, in HSE06 or on a mesh if one was run. Spins and tensors are averaged over it, since the supercell and its k-point often have less symmetry than the defect. Where they split like nuclei by more than that, the group found is too low. A shell is the nuclei of one element that lie about as far from the defect's middle and whose principal values match within about 5% of the largest, by symmetry or by chance. Its values are their mean, and its place, neighbours and axis are those of one of them. Only the defect's own atoms, those with the most spin and the most strongly coupled are given, and none that lies nearly as close to the defect's image in the next cell. The values are for one frozen structure, whose spin can be gathered on fewer atoms than ESR finds. A real centre that hops or tunnels between like distortions shows their average, and one on another of the host's sites may differ.", "approximate_point_group": "C1", "shells": [{"nucleus": "³¹P", "count": 1, "role": "the defect's own and the one with the most spin in HSE06", "place_Å": "0.00 0.00 0.00", "neighbours": "3 O at 1.65 to 1.83 Å and 1 Si at 2.45 Å", "spin_on_each_atom": {"HSE06": 0.492, "DD-PBE0": 0.495, "r²SCAN": 0.476, "PBEsol": 0.42}, "spin_in_its_sphere_in_HSE06": {"s": 0.085, "p": 0.249, "d": 0.024}, "isotropic_a_MHz": {"HSE06": 1804, "DD-PBE0": 1813, "r²SCAN": 1813, "PBEsol": 1520}, "axial_b_MHz": {"HSE06": 184, "DD-PBE0": 186, "r²SCAN": 176, "PBEsol": 156}, "principal_values_in_HSE06_MHz": [2173, 1632, 1607], "axis_of_b_in_HSE06": "0.61 0.61 0.50"}, {"nucleus": "¹⁷O", "count": 1, "place_Å": "-1.11 -0.98 1.07", "from_the_nearest_atom_with_the_most_spin_Å": 1.83, "neighbours": "1 P at 1.83 Å and 2 Zr at 2.04 to 2.09 Å", "spin_on_each_atom": {"HSE06": 0.121, "DD-PBE0": 0.121, "r²SCAN": 0.117, "PBEsol": 0.107}, "spin_in_its_sphere_in_HSE06": {"s": 0.014, "p": 0.081}, "isotropic_a_MHz": {"HSE06": -123, "DD-PBE0": -124, "r²SCAN": -125, "PBEsol": -103}, "core's_part_of_a_in_HSE06_MHz": 12.5, "axial_b_MHz": {"HSE06": -17.3, "DD-PBE0": -17.4, "r²SCAN": -17.0, "PBEsol": -14.4}, "principal_values_in_HSE06_MHz": [-158, -106, -106], "axis_of_b_in_HSE06": "-0.31 -0.26 0.92", "quadrupole_coupling_eQVzz/h_MHz": {"HSE06": -2.88, "DD-PBE0": -2.87, "r²SCAN": -2.92, "PBEsol": -2.82}, "η_in_HSE06": 0.92}, {"nucleus": "¹⁷O", "count": 1, "place_Å": "0.53 0.43 -1.52", "from_the_nearest_atom_with_the_most_spin_Å": 1.66, "neighbours": "1 P at 1.66 Å and 2 Zr at 2.10 to 2.22 Å", "spin_on_each_atom": {"HSE06": 0.101, "DD-PBE0": 0.102, "r²SCAN": 0.096, "PBEsol": 0.086}, "spin_in_its_sphere_in_HSE06": {"s": 0.006, "p": 0.063}, "isotropic_a_MHz": {"HSE06": -55.9, "DD-PBE0": -56.6, "r²SCAN": -59.4, "PBEsol": -41.3}, "core's_part_of_a_in_HSE06_MHz": 10.9, "axial_b_MHz": {"HSE06": -15.1, "DD-PBE0": -15.3, "r²SCAN": -14.4, "PBEsol": -11.8}, "principal_values_in_HSE06_MHz": [-86.1, -41.5, -40.3], "axis_of_b_in_HSE06": "0.75 0.49 -0.45", "quadrupole_coupling_eQVzz/h_MHz": {"HSE06": -3.14, "DD-PBE0": -3.14, "r²SCAN": -3.08, "PBEsol": -2.92}, "η_in_HSE06": 0.49}, {"nucleus": "²⁹Si", "count": 1, "place_Å": "0.09 2.19 1.11", "from_the_nearest_atom_with_the_most_spin_Å": 2.45, "neighbours": "4 O at 1.66 to 1.74 Å and 1 P at 2.45 Å", "spin_on_each_atom": {"HSE06": 0.037, "DD-PBE0": 0.037, "r²SCAN": 0.034, "PBEsol": 0.034}, "spin_in_its_sphere_in_HSE06": {"s": 0.004, "p": 0.011, "d": 0.005}, "isotropic_a_MHz": {"HSE06": -40.0, "DD-PBE0": -40.2, "r²SCAN": -39.4, "PBEsol": -38.8}, "axial_b_MHz": {"HSE06": -4.59, "DD-PBE0": -4.63, "r²SCAN": -4.3, "PBEsol": -4.13}, "principal_values_in_HSE06_MHz": [-49.2, -35.5, -35.4], "axis_of_b_in_HSE06": "-0.06 0.90 0.43"}, {"nucleus": "¹⁷O", "count": 1, "place_Å": "0.14 -2.15 -1.57", "from_the_nearest_atom_with_the_most_spin_Å": 2.67, "neighbours": "2 Zr at 1.92 to 2.02 Å", "spin_on_each_atom": {"HSE06": 0.028, "DD-PBE0": 0.029, "r²SCAN": 0.027, "PBEsol": 0.027}, "spin_in_its_sphere_in_HSE06": {"s": 0.003, "p": 0.009}, "isotropic_a_MHz": {"HSE06": -27.0, "DD-PBE0": -27.2, "r²SCAN": -28.2, "PBEsol": -23.4}, "core's_part_of_a_in_HSE06_MHz": 1.06, "axial_b_MHz": {"HSE06": -2.22, "DD-PBE0": -2.26, "r²SCAN": -2.21, "PBEsol": -2.19}, "principal_values_in_HSE06_MHz": [-31.4, -24.9, -24.6], "axis_of_b_in_HSE06": "-0.32 0.79 0.53", "quadrupole_coupling_eQVzz/h_MHz": {"HSE06": 1.3, "DD-PBE0": 1.31, "r²SCAN": 1.31, "PBEsol": 1.14}, "η_in_HSE06": 0.18}, {"nucleus": "¹⁷O", "count": 1, "place_Å": "0.11 1.19 2.44", "from_the_nearest_atom_with_the_most_spin_Å": 2.72, "neighbours": "1 Si at 1.67 Å and 2 Zr at 2.12 to 2.14 Å", "spin_on_each_atom": {"HSE06": 0.012, "DD-PBE0": 0.012, "r²SCAN": 0.011, "PBEsol": 0.012}, "spin_in_its_sphere_in_HSE06": {"s": 0.002, "p": 0.006}, "isotropic_a_MHz": {"HSE06": -17.1, "DD-PBE0": -17.2, "r²SCAN": -16.0, "PBEsol": -15.1}, "core's_part_of_a_in_HSE06_MHz": 0.87, "axial_b_MHz": {"HSE06": -1.71, "DD-PBE0": -1.74, "r²SCAN": -1.54, "PBEsol": -1.53}, "principal_values_in_HSE06_MHz": [-20.6, -15.5, -15.3], "axis_of_b_in_HSE06": "0.03 0.09 1.00", "quadrupole_coupling_eQVzz/h_MHz": {"HSE06": -2.38, "DD-PBE0": -2.38, "r²SCAN": -2.23, "PBEsol": -2.16}, "η_in_HSE06": 0.45}, {"nucleus": "¹⁷O", "count": 1, "place_Å": "1.38 2.51 0.10", "from_the_nearest_atom_with_the_most_spin_Å": 2.87, "neighbours": "1 Si at 1.66 Å and 2 Zr at 2.08 to 2.31 Å", "spin_on_each_atom": {"HSE06": 0.016, "DD-PBE0": 0.016, "r²SCAN": 0.015, "PBEsol": 0.015}, "spin_in_its_sphere_in_HSE06": {"s": 0.002, "p": 0.007}, "isotropic_a_MHz": {"HSE06": -14.7, "DD-PBE0": -14.8, "r²SCAN": -14.9, "PBEsol": -14.5}, "core's_part_of_a_in_HSE06_MHz": 1.04, "axial_b_MHz": {"HSE06": -1.87, "DD-PBE0": -1.9, "r²SCAN": -1.67, "PBEsol": -1.54}, "principal_values_in_HSE06_MHz": [-18.5, -13.0, -12.8], "axis_of_b_in_HSE06": "0.59 0.79 -0.18", "quadrupole_coupling_eQVzz/h_MHz": {"HSE06": 3.1, "DD-PBE0": 3.1, "r²SCAN": 2.83, "PBEsol": 2.7}, "η_in_HSE06": 0.91}, {"nucleus": "⁹¹Zr", "count": 1, "place_Å": "0.16 2.46 -1.87", "from_the_nearest_atom_with_the_most_spin_Å": 3.1, "neighbours": "8 O at 2.10 to 2.34 Å", "spin_on_each_atom": {"HSE06": 0.033, "DD-PBE0": 0.031, "r²SCAN": 0.043, "PBEsol": 0.056}, "spin_in_its_sphere_in_HSE06": {"s": 0.002, "d": 0.027}, "isotropic_a_MHz": {"HSE06": 7.17, "DD-PBE0": 7.02, "r²SCAN": 9.83, "PBEsol": 12.8}, "axial_b_MHz": {"HSE06": -1.24, "DD-PBE0": -1.2, "r²SCAN": -1.4, "PBEsol": -2.05}, "principal_values_in_HSE06_MHz": [9.22, 7.62, 4.69], "axis_of_b_in_HSE06": "-0.64 0.76 0.13", "quadrupole_coupling_eQVzz/h_MHz": {"HSE06": 33.4, "DD-PBE0": 33.5, "r²SCAN": 33.4, "PBEsol": 33.8}, "η_in_HSE06": 0.8}], "agreement_between_methods": {"about": "Each is against HSE06. The overlap is 1 − Σ|s − s′|/Σ(|s| + |s′|) over all atoms, and is 1 where their spins are the same. The counts and the mean are over the shells above that have a principal value of 5 MHz or more in HSE06, and the mean is of the changes' sizes, in the principal value whose axis lies nearest to that of HSE06's largest. DD-PBE0 has nearly HSE06's share of exact exchange in this host, so their agreement is little test.", "DD-PBE0": {"overlap_of_the_atoms'_spins": 0.99, "shells_with_the_same_sign_of_a": "8 of 8", "same_strongest_shell": true, "mean_change_in_the_largest_principal_value_percent": 1}, "r²SCAN": {"overlap_of_the_atoms'_spins": 0.96, "shells_with_the_same_sign_of_a": "8 of 8", "same_strongest_shell": true, "mean_change_in_the_largest_principal_value_percent": 7}, "PBEsol": {"overlap_of_the_atoms'_spins": 0.89, "shells_with_the_same_sign_of_a": "8 of 8", "same_strongest_shell": true, "mean_change_in_the_largest_principal_value_percent": 21}}, "host_crystal": {"space_group": "I4_1/amd", "primitive_cell_Å": ["3.3114 3.3114 2.9940", "-3.3114 -3.3114 2.9940", "3.3114 -3.3114 -2.9940"], "supercell_matrix": [[-3, -2, -2], [2, 0, -1], [0, -1, 2]], "nearest_image_Å": 13.8}, "run_times": ["a rough start in PBEsol or PBEsol+U, an HSE06 relaxation, and the couplings in HSE06 and then in the three other methods, in VASP (180 atoms): 18,736 s on 16 vCPUs (Intel Xeon).", "a rough start in PBEsol or PBEsol+U and an HSE06 relaxation of the other state, in VASP (180 atoms): 16,927 s on 16 vCPUs (AMD EPYC)."]}